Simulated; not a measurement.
{"formula": "Ba2SrNp3N8", "space_group": "R3m", "property": "magnetic ground state among collinear orders", "method": {"name": "r²SCAN", "program": "dft", "known_error": "On compounds of Ce, Yb and the actinides in our tests, it told rightly whether a magnet has a net moment or is an antiferromagnet in 29 of 41, and gave moments to 30 of 43 that have no magnetic order."}, "notes": ["The moments are spins alone, and a site's is that within a sphere whose radius is about 0.4 of its atom's shortest bond.", "A label such as N1 counts that element's sites, in the structure's order.", "The values with spin–orbit coupling rest on a further run, with no atom moved and the spins started along c. All the others leave it out. A small change in an actinide's spin doesn't show that the coupling matters little.", "A partly filled 5f shell has several states in r²SCAN, and a calculation can end in one that is up to 0.1 eV per atom above the lowest, with another gap and another ranking of the magnetic orders.", "The moments on neptunium are the spins alone, without the orbital moment, which opposes the spin and is usually as large or larger. The real moments on neptunium, and their order, may be quite different, or they may vanish.", "r²SCAN puts the filled 5f levels of neptunium too high and the empty ones too low, so the real gap may be much wider than r²SCAN's.", "With spin–orbit coupling a gap in r²SCAN is usually too narrow, so it needn't be nearer the real one than the gap without."], "caution": "Some of these results are doubtful; see the notes after them.", "structure": {"cell": {"a": 6.98, "c": 18.826}, "sites": [["Ba", "3a", 0, 0, 0], ["Ba", "3a", 0, 0, 0.3812], ["Sr", "3a", 0, 0, 0.5976], ["Np", "9b", 0.1666, 0.8334, 0.8333], ["N", "3a", 0, 0, 0.2241], ["N", "3a", 0, 0, 0.7754], ["N", "9b", 0.1413, 0.8587, 0.1129], ["N", "9b", 0.1928, 0.8072, 0.5551]], "relaxed_in": "r²SCAN", "starting_structure": "a calculated one from the Alexandria database"}, "values": {"magnetic_order": "ferrimagnetic", "kind_of_order_is_decided_in_this_method": false, "net_moment_μB_per_formula_unit": 1.0, "magnetisation_T": 0.044, "site_moments_μB": {"Np": [1.12, -1.15], "N1": -0.04, "N2": -0.05, "N3": [0.0, -0.1], "N4": [0.0, -0.1]}, "with_spin_orbit": {"sizes_of_spin_moments_μB": {"Np": 1.0}, "net_spin_moment_μB_per_formula_unit": 0.92}, "without_it_on_the_same_k_points": {"sizes_of_spin_moments_μB": {"Np": 1.13}, "net_spin_moment_μB_per_formula_unit": 1.0}, "list_of_orders": [{"order": "spins opposed in 2/3 of the Np–Np pairs at 3.49 Å, 2/3 at 6.05 Å and 1/3 at 6.59 Å", "energy_meV_per_magnetic_atom": -9.3}, {"order": "the ground state's order (spins opposed in 2/3 of the Np–Np pairs at 3.49 Å, 2/3 at 6.05 Å and 2/3 at 6.59 Å)", "energy_meV_per_magnetic_atom": -9.1}, {"order": "spins opposed in 2/3 of the Np–Np pairs at 3.49 Å, 1/3 at 6.05 Å and 1/3 at 6.59 Å", "energy_meV_per_magnetic_atom": -8.5}, {"order": "spins opposed in 1/3 of the Np–Np pairs at 3.49 Å, 2/3 at 6.05 Å and 2/3 at 6.59 Å", "energy_meV_per_magnetic_atom": -4.1}, {"order": "parallel spins", "energy_meV_per_magnetic_atom": 0}]}, "ground_state": {"method": "r²SCAN", "program": "dft", "energy_above_hull_meV_per_atom": 79}, "notes_on_the_results": {"notes": ["By their coarse meshes of k-points, the list's energies can be several meV off.", "The magnetic order is undecided, since the lowest states are too close to rank with confidence. One of them has opposed spins and no net moment, and the values are for another. Spins are opposed in 2/3 of the Np–Np pairs at 3.49 Å.", "No state is clearly lower than this one, of those found from ten collinear starts. The list's distances and energies, per Np, are from rougher runs with fewer k-points, on the structure relaxed from parallel spins. With the full k-points, and relaxed only where that promised a gain, this state lies 9.1 meV per Np below parallel spins. Relaxing this order promised next to no gain, so its structure is the one to which the parallel start relaxed. The list leaves out further states, from −4.0 up."]}}